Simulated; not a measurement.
{"formula": "Ba2P2TeO9", "space_group": "P-1", "property": "elastic stiffness", "method": {"name": "r²SCAN, from the stresses under strains of about 1% with the atoms relaxed, at 0 K", "program": "dft", "known_error": "In our tests of r²SCAN on semiconductors and insulators without moments, the bulk modulus was typically 6% from the measured one (167 crystals), and the shear modulus 4%, mostly too high (57)."}, "notes": ["The constants are the independent ones, in Voigt's notation, with x along a and y in the plane of a and b.", "The first three moduli are a polycrystal's, as Hill's means of Reuss's and Voigt's bounds, and they give the sound speeds and the Debye temperature. The hydrostatic bulk modulus is a single crystal's, in the limit of zero pressure. The minimum conductivity is Cahill's estimate of what vibrations alone would carry in the same solid fully disordered, at high temperature, and isn't the crystal's.", "An elastically stable crystal can still have unstable vibrations.", "The values leave out spin–orbit coupling.", "The remaining notes are on the crystal's structure and ground state.", "The gap in r²SCAN is typically 20 to 30% too narrow, by our tests."], "structure": {"cell": {"a": 6.955, "b": 7.407, "c": 8.934, "alpha": 76.84, "beta": 80.1, "gamma": 75.66}, "sites": [["Ba", "2i", 0.1027, 0.3834, 0.2434], ["Ba", "2i", 0.3673, 0.8052, 0.4173], ["P", "2i", 0.1381, 0.1213, 0.6463], ["P", "2i", 0.3775, 0.5193, 0.8172], ["Te", "2i", 0.3525, 0.8883, 0.9555], ["O", "2i", 0.0366, 0.7083, 0.3494], ["O", "2i", 0.0687, 0.9352, 0.6745], ["O", "2i", 0.199, 0.5261, 0.94], ["O", "2i", 0.2767, 0.1104, 0.7763], ["O", "2i", 0.2799, 0.149, 0.4942], ["O", "2i", 0.3302, 0.5211, 0.6568], ["O", "2i", 0.3792, 0.0726, 0.0998], ["O", "2i", 0.4476, 0.6544, 0.1439], ["O", "2i", 0.4688, 0.6999, 0.8051]], "relaxed_in": "r²SCAN", "starting_structure": "a calculated one from the Materials Project"}, "values": {"bulk_modulus_GPa": 54.0, "shear_modulus_GPa": 26.5, "young_modulus_GPa": 68.4, "poisson_ratio": 0.29, "elastically_stable": true, "elastic_constants_GPa": {"C11": 104, "C12": 25.8, "C13": 34.4, "C22": 116, "C23": 34.2, "C33": 82.3, "C44": 33.0, "C55": 30.5, "C66": 15.7, "C14": 6.3, "C15": 0.4, "C16": -0.4, "C24": 6.6, "C25": 3.2, "C26": 5.7, "C34": -15.7, "C35": 3.9, "C36": -4.6, "C45": -3.6, "C46": 6.4, "C56": -1.5}, "density_g_per_cm3": 4.69, "hydrostatic_bulk_modulus_GPa": 53.5, "bulk_modulus_bounds_GPa": [53.5, 54.5], "shear_modulus_bounds_GPa": [23.4, 29.7], "universal_anisotropy_index": 1.4, "bulk_over_shear_modulus": 2.04, "young_moduli_along_x_y_z_GPa": [83.5, 93.1, 53.4], "linear_compressibilities_along_x_y_z_per_TPa": [5.61, 4.94, 8.14], "longitudinal_sound_speed_km_per_s": 4.37, "transverse_sound_speed_km_per_s": 2.38, "mean_sound_speed_km_per_s": 2.65, "debye_temperature_K": 318, "minimum_lattice_thermal_conductivity_W_per_m_K": 0.82}, "ground_state": {"method": "r²SCAN", "program": "dft", "energy_above_hull_meV_per_atom": 0, "magnetic_order": "none"}, "run_times": {"this_property": ["r²SCAN relaxation in a fixed cell for the elastic constants, 13 runs (28 atoms, 48 k-points): from 23 s (5 steps) to 54 s (8 steps) on 16 vCPUs (AMD EPYC), summing to 9.0 min."]}}